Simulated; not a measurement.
{"material": "amorphous Hf₈₀Y₁₁Lu₉ oxide", "family": "amorphous high-κ oxides", "design": {"base": "Hf", "second": "Lu", "second_percent": 9, "third": "Y", "third_percent": 11, "fourth": null, "fourth_percent": 0, "nitrogen": 0}, "nominal_atomic_percent": {"Hf": 27.59, "Lu": 3.1, "O": 65.52, "Y": 3.79}, "method": "One cell of this glass, which learned potentials quenched from the melt and DFT then relaxed. One cell's values scatter about the glass's. Springs kept the hot anions from pairing. So fast a quench leaves more disorder than a real glass has, and the composition may really crystallise or unmix. VASP then calculated the cells in r²SCAN+rVV10 at one k-point, without spin. A cell counts as relaxed if no force is over 0.15 eV/Å. A learned potential proposes how the ions follow a strain or a field, and directions in which it slides are pinned. That can leave one cell's modulus a fifth too high. The moduli are Voigt's averages, an upper bound. Neighbours are counted within 1.32 times the cation's usual distance to its three nearest anions, and their means are over the cations. The mean bond length averages each kind of bond's median. The formation energy is from the elements' crystals and molecules, whose runs had their own cutoff and k-meshes, with no correction. The electrons' responses are plain r²SCAN's. The spectrum is of independent electrons on a finer mesh, with the empty bands raised by HSE06's shift. Tauc's line is fitted where α is 30,000 to 200,000 per cm, and no gap is given where it ends well below the cells' lowest transitions. The index is at 633 nm, from ε∞ in a finite field, with that spectrum's dispersion.", "check_against_measurements": {"summary": "Against measurements on dense films and bulk glasses of oxides and oxynitrides, this method's mean error, and its root-mean-square error in a change, were: density 1% low and 5% (45 cases); Young's modulus 18% low and 21% (29 cases); index 1% high and 3% (34 cases); dielectric constant κ 3% low and 37% (76 cases); Tauc gap 13% low and 23% (31 cases, and 1 with no value). Over amorphous materials of all sorts, they were 1% high and 2% for 50 bond lengths, and 1% high and 13% for 53 coordination numbers. No formation energy or thermal conductivity was compared.", "properties": {"density": {"bar": "met", "least_change_taken_as_resolved": "12%"}, "Young's modulus": {"bar": "missed, with an error in a change of 21% (23% among films), against a bar of 11% and 64% for predicting no change", "least_change_taken_as_resolved": "26%"}, "refractive index": {"bar": "missed, with an error in a change of 4.1% among films, against a bar of 3.5% and 19% for predicting no change", "least_change_taken_as_resolved": "7%"}, "dielectric constant κ": {"bar": "missed, with an error in a change of 37% (45% among films), against a bar of 15% and 90% for predicting no change", "least_change_taken_as_resolved": "57%"}, "Tauc gap": {"bar": "missed, with an error in a change of 23%, against a bar of 9% and 39% for predicting no change", "least_change_taken_as_resolved": "26%"}, "mean bond length": {"bar": "missed, with an error in a change of 2.7% among films, against a bar of 2% and 22% for predicting no change", "least_change_taken_as_resolved": "4%"}, "mean coordination number": {"bar": "missed, with an error in a change of 13% (15% among films), against a bar of 10% and 69% for predicting no change", "least_change_taken_as_resolved": "17%"}}}, "atoms_in_the_cell": {"Hf": 28, "Lu": 2, "O": 65, "Y": 4}, "density_g_per_cm3": 9.151, "youngs_modulus_gpa": 155.395, "mean_coordination": 6.471, "mean_bond_length_angstrom": 2.144, "formation_energy_ev_per_atom": -3.781, "bulk_modulus_gpa": 133.116, "shear_modulus_gpa": 59.518, "failures": [], "structure_from_the_learned_potential": {"cubic_cell_side_angstrom": 10.714, "positions_angstrom": {"Hf": [[5.385, 1.543, 0.608], [1.201, 3.35, 6.501], [1.79, 1.017, 9.575], [4.046, 5.82, 7.977], [2.674, 10.424, 1.781], [8.981, 1.495, 9.984], [2.2, 8.638, 6.774], [10.211, 9.929, 1.414], [5.967, 3.637, 4.97], [9.6, 6.324, 0.978], [10.262, 6.673, 7.466], [3.661, 4.123, 0.417], [5.451, 8.336, 6.042], [7.347, 7.387, 8.518], [2.666, 5.72, 4.974], [7.206, 8.974, 0.796], [3.449, 0.958, 6.713], [0.755, 4.477, 9.688], [8.713, 3.924, 6.98], [5.886, 3.158, 8.338], [5.367, 0.417, 3.67], [8.112, 9.48, 4.029], [2.952, 2.743, 3.712], [6.251, 5.924, 0.434], [8.211, 6.169, 4.515], [0.43, 2.948, 1.551], [7.652, 3.339, 2.147], [7.07, 0.449, 6.862]], "Lu": [[1.577, 7.95, 10.145], [10.021, 10.063, 7.511]], "O": [[5.548, 3.666, 1.226], [7.012, 4.744, 3.508], [10.09, 2.588, 6.039], [6.344, 10.148, 5.162], [1.883, 2.851, 10.525], [7.431, 1.92, 0.618], [2.734, 10.413, 8.252], [8.741, 8.551, 2.166], [3.845, 9.758, 6.052], [10.687, 4.376, 7.826], [2.551, 3.797, 2.045], [5.819, 6.793, 7.34], [1.489, 1.562, 2.785], [6.008, 10.447, 10.681], [9.4, 0.047, 3.15], [8.767, 10.095, 10.711], [9.655, 5.536, 5.822], [5.232, 1.194, 7.701], [9.559, 6.099, 2.967], [3.256, 7.722, 8.482], [7.086, 2.453, 6.369], [10.006, 3.246, 10.332], [4.633, 2.63, 9.839], [7.275, 4.882, 5.909], [2.751, 5.173, 9.577], [4.918, 4.105, 6.917], [8.919, 8.203, 7.602], [0.434, 4.996, 0.95], [7.868, 3.069, 8.706], [3.769, 7.152, 5.952], [8.241, 0.403, 8.373], [0.703, 8.437, 8.161], [1.53, 4.07, 4.594], [0.235, 7.85, 1.131], [10.683, 0.921, 8.805], [8.467, 5.751, 8.13], [6.699, 7.636, 4.644], [5.899, 7.809, 10.007], [4.271, 5.935, 0.969], [9.54, 3.074, 2.699], [4.508, 1.808, 5.018], [4.159, 4.436, 4.307], [4.138, 1.422, 2.309], [6.298, 7.382, 1.824], [6.566, 2.159, 3.512], [3.976, 9.689, 3.172], [2.391, 6.817, 3.368], [3.514, 0.523, 0.035], [5.516, 5.054, 9.339], [3.307, 8.674, 0.727], [1.117, 7.153, 5.825], [0.913, 10.049, 6.005], [1.234, 10.052, 0.09], [10.423, 1.186, 0.811], [0.07, 6.39, 9.518], [9.257, 8.026, 4.771], [7.967, 4.957, 0.928], [6.267, 9.276, 7.668], [6.68, 10.134, 2.531], [2.28, 2.247, 7.867], [8.143, 7.241, 10.49], [2.428, 5.019, 6.925], [8.79, 10.644, 5.74], [1.099, 9.662, 2.851], [2.042, 1.752, 5.377]], "Y": [[4.505, 9.472, 9.459], [0.042, 0.869, 4.592], [4.191, 7.574, 2.374], [0.374, 7.676, 3.591]]}}, "structure_relaxed_by_dft": {"cubic_cell_side_angstrom": 10.696, "positions_angstrom": {"Hf": [[5.378, 1.546, 0.617], [1.187, 3.338, 6.476], [1.799, 1.019, 9.57], [4.029, 5.805, 7.96], [2.664, 10.418, 1.796], [8.963, 1.501, 9.971], [2.197, 8.619, 6.755], [10.191, 9.906, 1.394], [5.949, 3.629, 4.966], [9.583, 6.3, 0.958], [10.24, 6.66, 7.442], [3.657, 4.125, 0.419], [5.434, 8.311, 6.031], [7.333, 7.369, 8.501], [2.646, 5.707, 4.958], [7.186, 8.97, 0.782], [3.43, 0.957, 6.701], [0.755, 4.465, 9.663], [8.7, 3.904, 6.961], [5.877, 3.152, 8.322], [5.359, 0.419, 3.677], [8.09, 9.451, 4.011], [2.958, 2.74, 3.702], [6.247, 5.91, 0.442], [8.2, 6.15, 4.499], [0.431, 2.95, 1.555], [7.652, 3.324, 2.161], [7.051, 0.436, 6.848]], "Lu": [[1.605, 7.917, 10.128], [10.009, 10.055, 7.494]], "O": [[5.543, 3.653, 1.234], [6.989, 4.734, 3.501], [10.06, 2.561, 6.038], [6.329, 10.12, 5.152], [1.886, 2.861, 10.507], [7.429, 1.912, 0.641], [2.719, 10.395, 8.246], [8.723, 8.534, 2.15], [3.85, 9.738, 6.058], [10.653, 4.351, 7.812], [2.547, 3.792, 2.043], [5.798, 6.781, 7.333], [1.506, 1.547, 2.758], [6.013, 10.451, 10.635], [9.362, 0.042, 3.124], [8.748, 10.071, 10.67], [9.65, 5.509, 5.804], [5.211, 1.178, 7.696], [9.538, 6.085, 2.952], [3.266, 7.721, 8.45], [7.049, 2.452, 6.387], [9.991, 3.249, 10.336], [4.628, 2.631, 9.825], [7.266, 4.87, 5.898], [2.749, 5.207, 9.575], [4.894, 4.105, 6.908], [8.898, 8.188, 7.579], [0.443, 4.985, 0.943], [7.856, 3.066, 8.709], [3.757, 7.126, 5.938], [8.228, 0.425, 8.353], [0.704, 8.42, 8.143], [1.514, 4.06, 4.574], [0.234, 7.832, 1.135], [10.671, 0.927, 8.813], [8.45, 5.738, 8.104], [6.679, 7.618, 4.624], [5.894, 7.815, 10.002], [4.275, 5.925, 0.991], [9.536, 3.052, 2.733], [4.501, 1.812, 5.02], [4.15, 4.43, 4.295], [4.135, 1.424, 2.319], [6.308, 7.366, 1.828], [6.561, 2.151, 3.521], [3.956, 9.687, 3.191], [2.392, 6.821, 3.359], [3.511, 0.536, 0.05], [5.508, 5.052, 9.328], [3.326, 8.669, 0.737], [1.107, 7.134, 5.808], [0.938, 10.053, 5.994], [1.243, 10.035, 0.096], [10.404, 1.185, 0.813], [0.064, 6.374, 9.494], [9.239, 8.001, 4.763], [7.963, 4.939, 0.937], [6.267, 9.258, 7.65], [6.65, 10.122, 2.509], [2.273, 2.249, 7.856], [8.129, 7.221, 10.464], [2.399, 5.011, 6.917], [8.765, 10.613, 5.716], [1.075, 9.662, 2.853], [2.043, 1.756, 5.353]], "Y": [[4.513, 9.479, 9.423], [0.035, 0.862, 4.546], [4.207, 7.571, 2.391], [0.37, 7.658, 3.564]]}}, "run_times": ["melt and quench on the learned potential PET-MAD-S 1.6 (with VASP's single points, to correct its pressure), 6 runs (99 to 101 atoms): 8,543 to 13,117 s each on 4 vCPUs (AMD EPYC).", "r²SCAN+rVV10 relaxation in VASP, 6 runs (99 to 101 atoms): 1,050 to 4,929 s each on 16 vCPUs (AMD EPYC, Intel Xeon).", "r²SCAN response to a field in VASP, 4 runs (99 to 101 atoms): 1,021 to 2,320 s each on 16 vCPUs (AMD EPYC, Intel Xeon).", "r²SCAN+rVV10 force constants in VASP, 4 runs (99 to 101 atoms): 557 to 1,309 s each on 16 vCPUs (AMD EPYC, Intel Xeon).", "r²SCAN+rVV10 elastic constants in VASP, 6 runs (99 to 101 atoms): 871 to 2,194 s each on 16 vCPUs (AMD EPYC, Intel Xeon).", "HSE06 levels in VASP, 4 runs (99 to 101 atoms): 398 to 574 s each on 16 vCPUs (AMD EPYC, Intel Xeon).", "r²SCAN optical spectrum in VASP, 4 runs (99 to 101 atoms): 892 to 1,612 s each on 16 vCPUs (AMD EPYC, Intel Xeon)."]}